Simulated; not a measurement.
{"formula": "BiFeO4", "space_group": "I4_1/a", "property": "lattice thermal conductivity", "of": {"temperature_K": 300}, "method": {"name": "harmonic phonons by finite displacements in r²SCAN+U", "program": "Our DFT code for the forces and phonopy 4.13 for the interpolation, with our own scripts for the force constants and sums", "known_error": "In our tests of r²SCAN, 11 of 136 crystals with a measured structure had an imaginary mode, and in 7 crystals whose lowest mode was at 20i to 73i cm⁻¹, VASP's lay within 9 cm⁻¹ of it."}, "notes": ["Wavevectors q are in the reciprocal axes of the conventional cell.", "The vibrations are calculated without spin–orbit coupling, which can shift them with such heavy atoms.", "The remaining notes are on the crystal's structure and ground state.", "In our tests on oxides, the gap in r²SCAN with a U missed measured ones by 0.5 eV on average, and was about as often too wide as too narrow.", "r²SCAN+U can choose the wrong magnetic order, or give one to a crystal that really has none."], "caution": "Some of these results are doubtful; see the notes after them.", "structure": {"origin_choice": 2, "cell": {"a": 5.026, "c": 10.91}, "sites": [["Bi", "4a", 0, 0.25, 0.125], ["Fe", "4b", 0, 0.25, 0.625], ["O", "16f", 0.2024, 0.014, 0.2911]], "relaxed_in": "r²SCAN+U (U = 2.5 eV on Fe)", "starting_structure": "a calculated one from the Alexandria database"}, "values": {"conductivity_W_per_m_K": null}, "ground_state": {"method": "r²SCAN+U", "program": "our DFT code", "energy_above_hull_meV_per_atom": 126, "magnetic_order": "antiferromagnetic"}, "notes_on_the_results": {"notes": ["No conductivity was calculated, since the Boltzmann equation needs every phonon to be real.", "With so small a gap the electrons are smeared by 0.15 eV, as a metal's are, which can put some of them across it.", "There are imaginary modes at 2 of the 4 wavevectors that were calculated. The lowest calculated mode is 52i cm⁻¹ at q = (1/2, 0, 1/2). It has 40% of its kinetic energy on O, 37% on Bi and 23% on Fe. O moves furthest. So the crystal would distort at 0 K, unless zero-point motion prevents it. Heat can make such a structure stable, which harmonic phonons can't show.", "The remaining notes are on the crystal's structure and ground state.", "Another structure of this formula, one built by analogy with a form of FeSbO₄, in space group Cmmm, lies 85 meV per atom below the crystal."]}, "run_times": {"this_property": ["Our DFT code, r²SCAN+U single point, 67 runs (spin-polarised): from 23 s (12 atoms, 512 k-points) to 3.6 min (24 atoms, 576 k-points) on 16 vCPUs, summing to 1.9 h.", "phonopy, phonon spectrum and thermal properties from given force constants (12 atoms): 2 s on 4 vCPUs (AMD EPYC).", "phonopy, phonon density of states from given force constants (12 atoms): 2 s on 4 vCPUs (AMD EPYC).", "Together these used 31 vCPU-hours."]}}